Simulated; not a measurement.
{"material": "amorphous Si₁O₁.₄₅N₀.₃₆ on InAs", "family": "amorphous insulators on silicon, germanium and other cubic channels", "design": {"channel": "InAs", "host": "Si", "guest": null, "share": 0.5, "nitrogen": 0.2}, "what": "one periodic stack of amorphous Si₁O₁.₄₅N₀.₃₆ and InAs(001), with two interfaces", "formula": "In48As40N26O101Si64", "method": "A stack is periodic, with two abrupt interfaces on InAs(001), and has no native oxide, interlayer, hydrogen or fixed charge. Both of the channel's faces end in In. The insulator has just enough extra anions to take the electrons of the faces' cut bonds. The insulator was melted and quenched between the faces by the learned potential PET-MAD, with every mass set to 25 u, under restraints that keep the channel whole, its back bonds free of anions, the anions apart and the film unpolarised. Then r²SCAN relaxed it for up to about eight steps at one k-point, with the channel's inner planes held, and lined up the two sides by the potentials at their atoms. The insulator's edges are medians over 6 cells of the glass alone, which PET-MAD quenched and r²SCAN relaxed. They are from PBE0 with 1/ε∞ of exact exchange, in one snapshot of PET-MAD's zero-point and 300 K vibrations. The channel's edges are HSE06's at r²SCAN's lattice, with the valence edge raised as spin–orbit coupling raises r²SCAN's. The code is our DFT code, but for the channel's lattice and spin–orbit shift and the glass's ε∞, which are VASP's.", "check_against_measurements": {"summary": "This method failed its check, against internal photoemission from one group on 12 channels and photoemission from seven groups on silicon. Between channels, a change in the insulator's conduction edge over the channel's valence edge was 0.68 eV off (root mean square), where 0.5 was allowed and predicting no change gives 0.70. A change of insulator was 0.69 eV off for electrons, against 0.64, and 0.87 for holes, against 0.92. Without silica, both were about twice as far off as predicting no change. Against internal photoemission, the conduction edges of insulators other than silica lay 0.5 eV too low on silicon, on average, and 0.5 eV too high on germanium. Barriers for holes were 0.7 eV too high on average, and Al₂O₃'s and HfO₂'s on silicon 0.9 to 2.3 eV too high. Nine of the alloy channels weren't compared, SiGe among them. The channel's gap, which the barrier for electrons subtracts, is unchecked, as are the density, the permittivity and the bonds.", "properties": {}}, "caveats": ["The potential feels no long-range field, and it sets where the ions near the interface end up, and so the interface's dipole. Melting eight pairs again in r²SCAN moved their mean barriers by up to 0.7 eV, and the standard errors leave that out.", "A stack has a gap if r²SCAN gives it over 0.3 eV at its one k-point. The others are averaged in, and the mean is unsound if they are the majority.", "By our own rule, a cell is partly crystallised if its cations' strongest Bragg peak is over half a perfect crystal's. Glassy ones have 0.15 to 0.4 of it, and some lie between.", "The hybrid's gaps of these glasses can miss those of real films by about 2 eV either way. Silica's is 9.9 eV against a measured 8.9 (Afanas'ev and Stesmans, 2000)."], "this_stack": {"electron_barrier_ev": 4.504, "hole_barrier_ev": 2.654, "r2scan_gap_at_one_k_point_ev": 0.759}, "mean_of_all_stacks": {"electron_barrier_ev": 4.679, "hole_barrier_ev": 2.483, "percent_with_a_gap": 50.0}, "partly_crystallised": false, "strongest_bragg_peak_of_the_cations": 0.166, "mean_atom_of_the_channel_faces": {"bonds_to_insulator_anions": 2.125, "bonds_to_insulator_cations": 0.25, "bonds_along_the_face": 0.125, "share_with_under_four_bonds": 0.062}, "largest_force_left_ev_angstrom": 0.151, "quench_ps": 13.8, "structure_from_learned_potential": {"lattice_angstrom": [[12.219, 0.0, 0.0], [0.0, 12.219, 0.0], [0.0, 0.0, 34.097]], "sites_fractional": [["In", 0.9954, 0.908, 0.4669], ["In", 0.2833, 0.2916, 0.4342], ["In", 0.9951, 0.4631, 0.4309], ["In", 0.2367, 0.7432, 0.4416], ["In", 0.5466, 0.0364, 0.4639], ["In", 0.7567, 0.2481, 0.4293], ["In", 0.5079, 0.5317, 0.4539], ["In", 0.727, 0.7436, 0.4311], ["As", 0.1346, 0.3692, 0.3883], ["As", 0.4044, 0.1302, 0.4076], ["As", 0.1209, 0.8851, 0.4023], ["As", 0.3888, 0.6398, 0.4008], ["As", 0.6126, 0.3895, 0.4042], ["As", 0.8927, 0.1028, 0.4058], ["As", 0.6109, 0.8998, 0.4033], ["As", 0.8808, 0.6246, 0.3994], ["In", 0.989, 0.2352, 0.3562], ["In", 0.2615, 0.0124, 0.3607], ["In", 0.0039, 0.7547, 0.3564], ["In", 0.2646, 0.515, 0.3558], ["In", 0.506, 0.2554, 0.3571], ["In", 0.7553, 0.0056, 0.3585], ["In", 0.5051, 0.7617, 0.3561], ["In", 0.748, 0.4988, 0.3577], ["As", 0.125, 0.125, 0.3136], ["As", 0.375, 0.375, 0.3136], ["As", 0.125, 0.625, 0.3136], ["As", 0.375, 0.875, 0.3136], ["As", 0.625, 0.125, 0.3136], ["As", 0.875, 0.375, 0.3136], ["As", 0.625, 0.625, 0.3136], ["As", 0.875, 0.875, 0.3136], ["In", 0.0, 0.0, 0.2688], ["In", 0.25, 0.25, 0.2688], ["In", 0.0, 0.5, 0.2688], ["In", 0.25, 0.75, 0.2688], ["In", 0.5, 0.0, 0.2688], ["In", 0.75, 0.25, 0.2688], ["In", 0.5, 0.5, 0.2688], ["In", 0.75, 0.75, 0.2688], ["As", 0.125, 0.375, 0.224], ["As", 0.375, 0.125, 0.224], ["As", 0.125, 0.875, 0.224], ["As", 0.375, 0.625, 0.224], ["As", 0.625, 0.375, 0.224], ["As", 0.875, 0.125, 0.224], ["As", 0.625, 0.875, 0.224], ["As", 0.875, 0.625, 0.224], ["In", 0.0, 0.25, 0.1792], ["In", 0.25, 0.0, 0.1792], ["In", 0.0, 0.75, 0.1792], ["In", 0.25, 0.5, 0.1792], ["In", 0.5, 0.25, 0.1792], ["In", 0.75, 0.0, 0.1792], ["In", 0.5, 0.75, 0.1792], ["In", 0.75, 0.5, 0.1792], ["As", 0.125, 0.125, 0.1344], ["As", 0.375, 0.375, 0.1344], ["As", 0.125, 0.625, 0.1344], ["As", 0.375, 0.875, 0.1344], ["As", 0.625, 0.125, 0.1344], ["As", 0.875, 0.375, 0.1344], ["As", 0.625, 0.625, 0.1344], ["As", 0.875, 0.875, 0.1344], ["In", 0.995, 0.005, 0.089], ["In", 0.2567, 0.2457, 0.0899], ["In", 0.0019, 0.4971, 0.0889], ["In", 0.238, 0.7615, 0.0936], ["In", 0.4897, 0.0124, 0.0884], ["In", 0.7579, 0.2453, 0.0914], ["In", 0.5007, 0.4993, 0.0907], ["In", 0.7528, 0.7505, 0.0893], ["As", 0.1498, 0.3941, 0.0464], ["As", 0.3499, 0.1115, 0.0385], ["As", 0.1112, 0.8676, 0.0459], ["As", 0.3665, 0.6368, 0.0544], ["As", 0.6329, 0.3705, 0.0492], ["As", 0.8889, 0.1398, 0.0416], ["As", 0.631, 0.8889, 0.0458], ["As", 0.872, 0.6197, 0.0439], ["In", 0.0448, 0.2606, 0.0016], ["In", 0.219, 0.8722, 0.9808], ["In", 0.9957, 0.738, 0.9978], ["In", 0.2335, 0.5581, 0.9996], ["In", 0.461, 0.2806, 0.0178], ["In", 0.7276, 0.0446, 0.0039], ["In", 0.4864, 0.765, 0.013], ["In", 0.7346, 0.5082, 0.002], ["O", 0.999, 0.0501, 0.597], ["O", 0.7065, 0.8361, 0.7473], ["Si", 0.4587, 0.3334, 0.9176], ["O", 0.6243, 0.6897, 0.7938], ["Si", 0.1428, 0.7814, 0.6051], ["O", 0.062, 0.1332, 0.6635], ["N", 0.4332, 0.5382, 0.5109], ["O", 0.4019, 0.5913, 0.9501], ["O", 0.7798, 0.2053, 0.8286], ["O", 0.8105, 0.2961, 0.5156], ["N", 0.0306, 0.6068, 0.8035], ["Si", 0.5748, 0.3075, 0.6646], ["N", 0.3727, 0.8126, 0.9693], ["O", 0.0868, 0.9244, 0.7805], ["Si", 0.5623, 0.3343, 0.801], ["O", 0.5232, 0.0008, 0.6701], ["Si", 0.9988, 0.1614, 0.623], ["Si", 0.8726, 0.3764, 0.9447], ["O", 0.5803, 0.5886, 0.9908], ["O", 0.6019, 0.3005, 0.5248], ["O", 0.936, 0.8851, 0.5238], ["Si", 0.4978, 0.5066, 0.8507], ["O", 0.3237, 0.4488, 0.4546], ["Si", 0.839, 0.5356, 0.6313], ["Si", 0.7058, 0.2157, 0.5195], ["Si", 0.4978, 0.5397, 0.5549], ["O", 0.2304, 0.2574, 0.8827], ["N", 0.4899, 0.1725, 0.573], ["Si", 0.7659, 0.9557, 0.7414], ["O", 0.7872, 0.7051, 0.5206], ["Si", 0.0875, 0.476, 0.5276], ["O", 0.8955, 0.9245, 0.7456], ["O", 0.6581, 0.6236, 0.7227], ["Si", 0.2859, 0.9922, 0.6243], ["N", 0.9385, 0.0641, 0.8095], ["Si", 0.464, 0.6837, 0.6326], ["O", 0.9202, 0.1268, 0.8861], ["O", 0.5803, 0.2041, 0.6955], ["N", 0.6518, 0.2467, 0.6262], ["O", 0.9561, 0.3234, 0.6949], ["Si", 0.8388, 0.149, 0.7917], ["Si", 0.9195, 0.5676, 0.7773], ["Si", 0.5804, 0.1043, 0.9228], ["Si", 0.708, 0.7041, 0.7563], ["Si", 0.7977, 0.3748, 0.7663], ["Si", 0.1949, 0.219, 0.5922], ["O", 0.53, 0.6037, 0.6618], ["O", 0.4428, 0.4227, 0.8813], ["O", 0.2169, 0.8793, 0.6227], ["O", 0.4443, 0.6377, 0.8417], ["Si", 0.1105, 0.5615, 0.842], ["O", 0.1606, 0.4117, 0.9319], ["O", 0.8263, 0.9336, 0.598], ["O", 0.6038, 0.8084, 0.8564], ["O", 0.7491, 0.5003, 0.4816], ["Si", 0.9194, 0.4496, 0.703], ["Si", 0.1528, 0.6378, 0.779], ["Si", 0.3026, 0.518, 0.4954], ["O", 0.7217, 0.9097, 0.5332], ["O", 0.7988, 0.4328, 0.723], ["O", 0.1507, 0.6632, 0.6284], ["O", 0.8659, 0.3668, 0.4502], ["Si", 0.2754, 0.1878, 0.5149], ["N", 0.0426, 0.6139, 0.5298], ["N", 0.1453, 0.6877, 0.9643], ["N", 0.8056, 0.4153, 0.6139], ["Si", 0.8199, 0.138, 0.9155], ["O", 0.3461, 0.3123, 0.9417], ["O", 0.4866, 0.2381, 0.783], ["Si", 0.3929, 0.7209, 0.9332], ["Si", 0.349, 0.9214, 0.7938], ["O", 0.7548, 0.0606, 0.7716], ["Si", 0.0726, 0.4507, 0.8987], ["O", 0.593, 0.0932, 0.8236], ["Si", 0.4854, 0.5088, 0.9739], ["O", 0.1834, 0.7608, 0.5604], ["O", 0.152, 0.2103, 0.9574], ["N", 0.4662, 0.4089, 0.5748], ["N", 0.1182, 0.3198, 0.7403], ["O", 0.1997, 0.5097, 0.6837], ["O", 0.6003, 0.2969, 0.8451], ["O", 0.5123, 0.9992, 0.5211], ["O", 0.4061, 0.4434, 0.0044], ["Si", 0.5046, 0.1066, 0.7878], ["Si", 0.0066, 0.0995, 0.8512], ["N", 0.6223, 0.0041, 0.6029], ["Si", 0.247, 0.5873, 0.648], ["O", 0.9259, 0.8975, 0.9019], ["Si", 0.0599, 0.9169, 0.9033], ["Si", 0.9485, 0.9378, 0.6157], ["Si", 0.244, 0.2596, 0.7546], ["O", 0.9321, 0.5237, 0.6652], ["O", 0.6132, 0.5725, 0.8598], ["O", 0.3845, 0.2704, 0.5145], ["N", 0.2717, 0.1381, 0.738], ["O", 0.0176, 0.8278, 0.6069], ["O", 0.4023, 0.037, 0.8044], ["O", 0.0036, 0.4245, 0.4937], ["O", 0.6278, 0.6592, 0.4729], ["Si", 0.6146, 0.1444, 0.5936], ["O", 0.4996, 0.2078, 0.91], ["O", 0.0332, 0.4516, 0.5703], ["N", 0.0832, 0.5885, 0.8908], ["O", 0.2206, 0.0947, 0.6058], ["O", 0.6815, 0.1509, 0.4776], ["O", 0.9521, 0.4019, 0.9069], ["N", 0.1382, 0.9494, 0.7053], ["O", 0.8344, 0.2464, 0.9414], ["Si", 0.8503, 0.4155, 0.4974], ["O", 0.07, 0.2084, 0.8382], ["O", 0.5163, 0.7553, 0.918], ["O", 0.8177, 0.0297, 0.9464], ["O", 0.535, 0.4061, 0.9471], ["Si", 0.64, 0.5573, 0.6812], ["O", 0.2913, 0.2946, 0.6076], ["O", 0.2488, 0.2799, 0.8036], ["N", 0.2977, 0.9137, 0.7486], ["Si", 0.9482, 0.5571, 0.5621], ["O", 0.8468, 0.4678, 0.7962], ["O", 0.0853, 0.0046, 0.8685], ["Si", 0.5811, 0.6894, 0.8378], ["O", 0.6249, 0.4225, 0.6816], ["O", 0.1201, 0.8072, 0.488], ["O", 0.3143, 0.0185, 0.6699], ["O", 0.8318, 0.6661, 0.7677], ["N", 0.9986, 0.1042, 0.7327], ["O", 0.7111, 0.014, 0.7029], ["O", 0.8694, 0.8327, 0.9743], ["O", 0.7377, 0.5967, 0.6527], ["O", 0.3428, 0.6813, 0.653], ["N", 0.8812, 0.261, 0.765], ["Si", 0.7827, 0.2911, 0.6212], ["O", 0.7705, 0.4578, 0.9468], ["O", 0.9454, 0.959, 0.6637], ["O", 0.31, 0.3646, 0.7331], ["N", 0.2348, 0.6391, 0.4901], ["Si", 0.2188, 0.2893, 0.9291], ["Si", 0.1704, 0.2943, 0.8414], ["Si", 0.8346, 0.895, 0.9355], ["Si", 0.483, 0.2926, 0.5464], ["Si", 0.7307, 0.9885, 0.5714], ["O", 0.1856, 0.2305, 0.5455], ["Si", 0.1556, 0.6906, 0.9131], ["O", 0.2147, 0.4467, 0.5223], ["O", 0.6024, 0.1113, 0.9692], ["N", 0.4068, 0.9763, 0.5987], ["N", 0.2952, 0.7026, 0.8973], ["Si", 0.705, 0.6032, 0.5085], ["O", 0.8226, 0.8499, 0.465], ["O", 0.5164, 0.8072, 0.6328], ["Si", 0.6644, 0.1799, 0.8489], ["O", 0.8521, 0.4977, 0.5375], ["O", 0.2194, 0.1828, 0.4732], ["O", 0.9793, 0.5209, 0.7373], ["O", 0.6699, 0.3495, 0.7745], ["O", 0.1073, 0.9506, 0.9454], ["O", 0.0739, 0.2564, 0.6057], ["Si", 0.5181, 0.94, 0.6273], ["O", 0.2001, 0.5334, 0.7569], ["Si", 0.5889, 0.0711, 0.7024], ["O", 0.3192, 0.0722, 0.5324], ["Si", 0.5922, 0.8554, 0.9018], ["Si", 0.1631, 0.8714, 0.7456], ["O", 0.3092, 0.4981, 0.6206], ["O", 0.8709, 0.1965, 0.6277], ["O", 0.895, 0.6173, 0.599], ["O", 0.9418, 0.385, 0.9845], ["O", 0.6271, 0.5642, 0.5444], ["Si", 0.8177, 0.8349, 0.5133], ["N", 0.7214, 0.1303, 0.5592], ["N", 0.2212, 0.6357, 0.8239], ["O", 0.7146, 0.8542, 0.9203], ["N", 0.6935, 0.1334, 0.8943], ["Si", 0.4336, 0.0484, 0.5553], ["Si", 0.0319, 0.0292, 0.6909], ["N", 0.3489, 0.8284, 0.8265], ["Si", 0.3805, 0.3885, 0.6145], ["O", 0.4528, 0.34, 0.6508], ["O", 0.4666, 0.633, 0.5881], ["Si", 0.2644, 0.0237, 0.7143], ["Si", 0.1996, 0.4369, 0.7247], ["N", 0.1175, 0.4221, 0.8511], ["O", 0.5377, 0.0519, 0.7463], ["O", 0.5425, 0.9787, 0.9085], ["Si", 0.9857, 0.0033, 0.7685], ["O", 0.4987, 0.449, 0.8081], ["Si", 0.9967, 0.2492, 0.7331], ["Si", 0.3176, 0.7114, 0.847], ["O", 0.1077, 0.7989, 0.8916], ["O", 0.1505, 0.7402, 0.7493], ["Si", 0.1414, 0.7076, 0.5192]]}, "structure_after_r2scan": {"lattice_angstrom": [[12.219, 0.0, 0.0], [0.0, 12.219, 0.0], [0.0, 0.0, 34.097]], "sites_fractional": [["In", 0.9997, 0.8873, 0.4704], ["In", 0.2829, 0.2732, 0.4356], ["In", 0.9952, 0.4505, 0.4316], ["In", 0.239, 0.7259, 0.4438], ["In", 0.5534, 0.0164, 0.4661], ["In", 0.7538, 0.2321, 0.4294], ["In", 0.5131, 0.5176, 0.4578], ["In", 0.7265, 0.7252, 0.435], ["As", 0.1366, 0.3578, 0.3893], ["As", 0.4086, 0.1186, 0.4075], ["As", 0.1225, 0.8735, 0.4052], ["As", 0.393, 0.6263, 0.4031], ["As", 0.6126, 0.3782, 0.4056], ["As", 0.8947, 0.0927, 0.4057], ["As", 0.6152, 0.8846, 0.405], ["As", 0.8815, 0.6138, 0.4008], ["In", 0.9849, 0.2314, 0.3566], ["In", 0.2592, 0.0083, 0.3621], ["In", 0.0004, 0.7507, 0.3578], ["In", 0.2607, 0.51, 0.3576], ["In", 0.5027, 0.2518, 0.3574], ["In", 0.7526, 0.0005, 0.3593], ["In", 0.5001, 0.7557, 0.3573], ["In", 0.7441, 0.493, 0.3585], ["As", 0.125, 0.125, 0.3136], ["As", 0.375, 0.375, 0.3136], ["As", 0.125, 0.625, 0.3136], ["As", 0.375, 0.875, 0.3136], ["As", 0.625, 0.125, 0.3136], ["As", 0.875, 0.375, 0.3136], ["As", 0.625, 0.625, 0.3136], ["As", 0.875, 0.875, 0.3136], ["In", 0.0, 0.0, 0.2688], ["In", 0.25, 0.25, 0.2688], ["In", 0.0, 0.5, 0.2688], ["In", 0.25, 0.75, 0.2688], ["In", 0.5, 0.0, 0.2688], ["In", 0.75, 0.25, 0.2688], ["In", 0.5, 0.5, 0.2688], ["In", 0.75, 0.75, 0.2688], ["As", 0.125, 0.375, 0.224], ["As", 0.375, 0.125, 0.224], ["As", 0.125, 0.875, 0.224], ["As", 0.375, 0.625, 0.224], ["As", 0.625, 0.375, 0.224], ["As", 0.875, 0.125, 0.224], ["As", 0.625, 0.875, 0.224], ["As", 0.875, 0.625, 0.224], ["In", 0.0, 0.25, 0.1792], ["In", 0.25, 0.0, 0.1792], ["In", 0.0, 0.75, 0.1792], ["In", 0.25, 0.5, 0.1792], ["In", 0.5, 0.25, 0.1792], ["In", 0.75, 0.0, 0.1792], ["In", 0.5, 0.75, 0.1792], ["In", 0.75, 0.5, 0.1792], ["As", 0.125, 0.125, 0.1344], ["As", 0.375, 0.375, 0.1344], ["As", 0.125, 0.625, 0.1344], ["As", 0.375, 0.875, 0.1344], ["As", 0.625, 0.125, 0.1344], ["As", 0.875, 0.375, 0.1344], ["As", 0.625, 0.625, 0.1344], ["As", 0.875, 0.875, 0.1344], ["In", 0.9972, 0.0018, 0.0888], ["In", 0.257, 0.2445, 0.0897], ["In", 0.0019, 0.4955, 0.0888], ["In", 0.24, 0.7593, 0.0926], ["In", 0.4899, 0.0102, 0.088], ["In", 0.7592, 0.2435, 0.0906], ["In", 0.5026, 0.496, 0.0907], ["In", 0.7537, 0.7483, 0.0889], ["As", 0.1482, 0.3914, 0.0463], ["As", 0.3461, 0.1043, 0.039], ["As", 0.11, 0.8625, 0.045], ["As", 0.3667, 0.6297, 0.0541], ["As", 0.6279, 0.3629, 0.048], ["As", 0.8869, 0.1316, 0.0414], ["As", 0.6282, 0.8814, 0.0455], ["As", 0.8675, 0.6118, 0.0435], ["In", 0.0404, 0.2526, 0.0034], ["In", 0.2166, 0.8559, 0.9794], ["In", 0.9939, 0.7282, 0.9977], ["In", 0.2374, 0.5465, 0.9984], ["In", 0.4559, 0.2717, 0.016], ["In", 0.7279, 0.0312, 0.0035], ["In", 0.4889, 0.7532, 0.0113], ["In", 0.7324, 0.4967, 0.0006], ["O", 0.9975, 0.0285, 0.5982], ["O", 0.7043, 0.8126, 0.7481], ["Si", 0.4552, 0.3145, 0.9179], ["O", 0.6226, 0.6662, 0.7947], ["Si", 0.1451, 0.7576, 0.6076], ["O", 0.0618, 0.1123, 0.6644], ["N", 0.4314, 0.5173, 0.5128], ["O", 0.3993, 0.5758, 0.9481], ["O", 0.777, 0.1856, 0.8283], ["O", 0.814, 0.2769, 0.5169], ["N", 0.0285, 0.5848, 0.8034], ["Si", 0.5736, 0.2825, 0.6657], ["N", 0.3698, 0.7952, 0.9692], ["O", 0.0865, 0.9025, 0.7811], ["Si", 0.5602, 0.3145, 0.8005], ["O", 0.5236, 0.9735, 0.6712], ["Si", 0.9995, 0.1406, 0.6238], ["Si", 0.869, 0.3615, 0.9451], ["O", 0.5768, 0.5761, 0.9892], ["O", 0.6036, 0.2772, 0.5257], ["O", 0.9378, 0.8643, 0.5268], ["Si", 0.4947, 0.4856, 0.8508], ["O", 0.3212, 0.429, 0.4561], ["Si", 0.8368, 0.5104, 0.6315], ["Si", 0.7094, 0.195, 0.5209], ["Si", 0.4996, 0.5146, 0.5564], ["O", 0.2252, 0.2396, 0.8849], ["N", 0.4918, 0.1474, 0.5736], ["Si", 0.7647, 0.932, 0.7426], ["O", 0.7917, 0.684, 0.5228], ["Si", 0.0829, 0.4581, 0.5288], ["O", 0.8944, 0.9018, 0.7471], ["O", 0.6552, 0.5979, 0.7246], ["Si", 0.2875, 0.9684, 0.6257], ["N", 0.9365, 0.0436, 0.8103], ["Si", 0.4656, 0.6576, 0.6339], ["O", 0.9178, 0.113, 0.8865], ["O", 0.5779, 0.1784, 0.6962], ["N", 0.6519, 0.2232, 0.6274], ["O", 0.9594, 0.3, 0.6957], ["Si", 0.8363, 0.1271, 0.7919], ["Si", 0.9179, 0.5456, 0.7769], ["Si", 0.5776, 0.0859, 0.9225], ["Si", 0.7058, 0.6806, 0.7572], ["Si", 0.7962, 0.3527, 0.7657], ["Si", 0.1962, 0.1923, 0.5921], ["O", 0.5326, 0.5776, 0.6625], ["O", 0.4378, 0.4028, 0.8816], ["O", 0.2202, 0.8541, 0.6255], ["O", 0.4413, 0.6169, 0.8423], ["Si", 0.1081, 0.5433, 0.8425], ["O", 0.161, 0.3973, 0.9335], ["O", 0.8275, 0.9089, 0.5994], ["O", 0.6024, 0.7877, 0.8563], ["O", 0.7435, 0.4712, 0.4804], ["Si", 0.9217, 0.4261, 0.7027], ["Si", 0.1507, 0.6169, 0.7791], ["Si", 0.3007, 0.4968, 0.4969], ["O", 0.7232, 0.8885, 0.5344], ["O", 0.8005, 0.41, 0.7223], ["O", 0.1514, 0.639, 0.6307], ["O", 0.8694, 0.3455, 0.4494], ["Si", 0.2782, 0.1617, 0.5151], ["N", 0.0415, 0.5962, 0.5319], ["N", 0.143, 0.6756, 0.9641], ["N", 0.7982, 0.3951, 0.6112], ["Si", 0.8169, 0.1237, 0.9156], ["O", 0.3442, 0.2923, 0.9433], ["O", 0.4849, 0.2178, 0.7825], ["Si", 0.3897, 0.7061, 0.9323], ["Si", 0.3486, 0.9017, 0.7942], ["O", 0.7527, 0.0366, 0.7729], ["Si", 0.0728, 0.4341, 0.8999], ["O", 0.5897, 0.074, 0.824], ["Si", 0.4823, 0.4955, 0.9725], ["O", 0.1873, 0.7356, 0.5631], ["O", 0.1478, 0.1973, 0.96], ["N", 0.4667, 0.3838, 0.5755], ["N", 0.1185, 0.2976, 0.7422], ["O", 0.2001, 0.4843, 0.6853], ["O", 0.5978, 0.2782, 0.8449], ["O", 0.5143, 0.9732, 0.5221], ["O", 0.3991, 0.4347, 0.003], ["Si", 0.502, 0.0865, 0.788], ["Si", 0.0034, 0.0833, 0.8516], ["N", 0.6232, 0.9801, 0.6037], ["Si", 0.2477, 0.5612, 0.6495], ["O", 0.9206, 0.8808, 0.9012], ["Si", 0.0544, 0.8992, 0.9027], ["Si", 0.9496, 0.9154, 0.6172], ["Si", 0.2441, 0.2371, 0.7566], ["O", 0.9346, 0.4931, 0.6632], ["O", 0.6097, 0.5509, 0.8607], ["O", 0.3864, 0.2454, 0.5149], ["N", 0.2712, 0.116, 0.7398], ["O", 0.0204, 0.806, 0.6086], ["O", 0.3992, 0.0182, 0.8049], ["O", 0.9989, 0.4093, 0.4942], ["O", 0.6357, 0.6368, 0.477], ["Si", 0.6154, 0.1206, 0.5948], ["O", 0.4967, 0.1899, 0.9103], ["O", 0.018, 0.43, 0.5693], ["N", 0.081, 0.5715, 0.8914], ["O", 0.2197, 0.0679, 0.606], ["O", 0.6874, 0.1317, 0.4786], ["O", 0.9534, 0.3841, 0.9087], ["N", 0.1385, 0.9288, 0.7058], ["O", 0.83, 0.2319, 0.9418], ["Si", 0.8497, 0.3937, 0.4961], ["O", 0.0669, 0.1919, 0.8386], ["O", 0.5138, 0.7403, 0.9182], ["O", 0.8168, 0.0155, 0.9466], ["O", 0.531, 0.3888, 0.9476], ["Si", 0.6403, 0.5308, 0.6831], ["O", 0.294, 0.2668, 0.6071], ["O", 0.2492, 0.2585, 0.8058], ["N", 0.297, 0.892, 0.7491], ["Si", 0.9411, 0.5417, 0.562], ["O", 0.8462, 0.4451, 0.7956], ["O", 0.0825, 0.9893, 0.8692], ["Si", 0.5787, 0.668, 0.8384], ["O", 0.624, 0.3961, 0.6834], ["O", 0.1256, 0.7912, 0.4916], ["O", 0.3154, 0.9989, 0.671], ["O", 0.8302, 0.644, 0.7682], ["N", 0.998, 0.082, 0.7337], ["O", 0.7107, 0.9907, 0.7041], ["O", 0.8646, 0.8194, 0.9745], ["O", 0.7407, 0.5704, 0.656], ["O", 0.3447, 0.6534, 0.6546], ["N", 0.8785, 0.2382, 0.7648], ["Si", 0.7813, 0.2704, 0.6208], ["O", 0.7682, 0.4452, 0.9454], ["O", 0.9456, 0.9371, 0.6649], ["O", 0.3108, 0.3421, 0.7356], ["N", 0.232, 0.6174, 0.491], ["Si", 0.2157, 0.273, 0.9309], ["Si", 0.1685, 0.2758, 0.8427], ["Si", 0.8306, 0.881, 0.9353], ["Si", 0.4843, 0.2676, 0.5473], ["Si", 0.7327, 0.9658, 0.5729], ["O", 0.1865, 0.2029, 0.5453], ["Si", 0.1523, 0.6757, 0.9127], ["O", 0.2096, 0.427, 0.5239], ["O", 0.6, 0.0906, 0.9688], ["N", 0.408, 0.9521, 0.5999], ["N", 0.2913, 0.6884, 0.897], ["Si", 0.7171, 0.5728, 0.5121], ["O", 0.827, 0.8298, 0.4673], ["O", 0.5168, 0.7816, 0.6338], ["Si", 0.6618, 0.1612, 0.8488], ["O", 0.842, 0.491, 0.5345], ["O", 0.2236, 0.1572, 0.473], ["O", 0.9783, 0.5016, 0.7366], ["O", 0.6679, 0.3301, 0.774], ["O", 0.0989, 0.9303, 0.9455], ["O", 0.0763, 0.233, 0.6056], ["Si", 0.5194, 0.9144, 0.6282], ["O", 0.2, 0.5117, 0.7581], ["Si", 0.5877, 0.0459, 0.7034], ["O", 0.3219, 0.0463, 0.5326], ["Si", 0.5893, 0.8392, 0.9009], ["Si", 0.1624, 0.85, 0.7459], ["O", 0.3067, 0.471, 0.6215], ["O", 0.8729, 0.1797, 0.6286], ["O", 0.8879, 0.5974, 0.5997], ["O", 0.9325, 0.3726, 0.9861], ["O", 0.6289, 0.5367, 0.5458], ["Si", 0.8203, 0.8133, 0.5156], ["N", 0.7235, 0.1086, 0.5606], ["N", 0.2174, 0.6188, 0.8243], ["O", 0.7108, 0.8403, 0.9202], ["N", 0.691, 0.1161, 0.8944], ["Si", 0.4353, 0.023, 0.5564], ["Si", 0.0319, 0.0085, 0.6918], ["N", 0.3521, 0.8086, 0.8267], ["Si", 0.3805, 0.3628, 0.6151], ["O", 0.4519, 0.3155, 0.6517], ["O", 0.4674, 0.6072, 0.5895], ["Si", 0.2642, 0.003, 0.7153], ["Si", 0.2003, 0.4134, 0.7267], ["N", 0.1177, 0.4044, 0.8526], ["O", 0.536, 0.0279, 0.7472], ["O", 0.538, 0.9618, 0.9072], ["Si", 0.9847, 0.9814, 0.7696], ["O", 0.4958, 0.4288, 0.8081], ["Si", 0.9969, 0.2269, 0.7344], ["Si", 0.3154, 0.693, 0.8467], ["O", 0.1023, 0.7818, 0.8904], ["O", 0.1489, 0.7187, 0.7492], ["Si", 0.1431, 0.6879, 0.5215]]}, "definitions": "The barrier for holes is the channel's valence edge less the insulator's, and that for electrons is the insulator's conduction edge less the channel's. By our own rule, the glass's valence edge passes over one filled level for every 20 anions, which in oxides usually puts it 0.2 to 0.7 eV under the highest, and with nitrogen can put it further. Its conduction edge passes over up to as many empty levels that are spread over fewer than ten atoms.", "run_times": ["r²SCAN and HSE06 on the channel's crystal in our DFT code (8 atoms): 52 s on 16 vCPUs (AMD EPYC).", "melt, quench and vibrations of the glass with PET-MAD, 6 runs (121 atoms): 1,526 to 1,768 s each on 4 vCPUs (Intel Xeon).", "r²SCAN relaxation of the glass in our DFT code, 6 runs (121 atoms): 119 to 493 s each on 16 vCPUs (AMD EPYC, Intel Xeon).", "levels of the glass in our DFT code, once with HSE06 and twice with dielectric-dependent PBE0, 6 runs (121 atoms): 172 to 542 s each on 16 vCPUs (AMD EPYC, Intel Xeon).", "melt and quench of the insulator on the channel with PET-MAD, 10 runs (279 atoms): 691 to 1,629 s each on 16 vCPUs (AMD EPYC, Intel Xeon).", "r²SCAN relaxation of the stack in our DFT code, 10 runs (279 atoms): 286 to 917 s each on 16 vCPUs (AMD EPYC, Intel Xeon)."]}